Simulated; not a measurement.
{"formula": "InCrWO6", "space_group": "P-31c", "property": "band gap", "method": {"name": "HSE06, without phonons or spin–orbit coupling, but for the values that name the coupling", "program": "dft", "known_error": "In our tests on 44 magnetic insulators of 3d metals, HSE06 missed the measured gap, mostly an edge of absorption, by 0.7 eV on average, and was usually too wide."}, "notes": ["HSE06's band edges were sought on its k-mesh, at points where the ground state's bands lie at or near their edges, and where its own levels pointed to a narrower gap. So a place that symmetry doesn't fix is usually taken from those bands, and is only rough.", "Excitations within a partly filled d shell can absorb light far below this gap.", "That is with the moments along c, and is only an estimate, since a magnet's band edges may be other states in the two methods.", "Coordinates of k are in the reciprocal axes of the conventional cell.", "The remaining notes are on the crystal's structure and ground state.", "r²SCAN+U can choose the wrong magnetic order, or give one to a crystal that really has none."], "values": {"band_gap_eV": 3.15, "gap_type": "indirect, but nearly direct", "valence_top_at": "near k = (0.66, −0.33, 0.31)", "conduction_bottom_at": "near k = (0.33, 0.33, 0.43)", "least_direct_gap_eV": 3.18, "least_direct_gap_at": "H", "band_gap_with_spin_orbit_eV": 3.12, "sizes_of_the_largest_moments_within_atomic_spheres_μB": {"Cr": 2.44}}, "structure": {"cell": {"a": 5.061, "c": 9.218}, "sites": [["In", "2b", 0, 0, 0], ["Cr", "2c", "1/3", "2/3", 0.25], ["W", "2d", "2/3", "1/3", 0.25], ["O", "12i", 0.0097, 0.358, 0.6356]], "relaxed_in": "r²SCAN+U (U = 1 eV on Cr and 3 eV on W)", "starting_structure": "a calculated one from the Alexandria database"}, "ground_state": {"method": "r²SCAN+U", "program": "dft", "energy_above_hull_meV_per_atom": 10, "band_gap_eV": 2.1, "band_gap_with_spin_orbit_eV": 2.07, "magnetic_order": "antiferromagnetic"}, "notes_on_the_results": {"notes": ["At their nearest, the two edges' k-points lie 0.18 Å⁻¹ apart.", "The gap with spin–orbit coupling is HSE06's, less the 0.03 eV that the coupling takes from the gap in r²SCAN+U on this structure."]}, "run_times": {"this_property": ["HSE06 single point with band energies (18 atoms, 48 k-points, bands at 5 k-points, spin-polarised): 73 s on 16 vCPUs (AMD EPYC)."]}}